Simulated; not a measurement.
{"formula": "FeCo2GaN", "space_group": "P4/mmm", "property": "magnetic ground state among collinear orders", "method": {"name": "r²SCAN", "program": "dft", "known_error": "On metals of V to Ni other than oxides and halides in our tests, it told rightly whether a magnet has a net moment or is an antiferromagnet in 82 of 96, made strong magnets' net moments 14% too large on average, and gave moments to 13 of 22 that have no magnetic order. Its competing phases and elements may have used any of our builds. Put on one zero, their energies agreed within 0.13 meV per atom in nine of ten, but about one magnetic run in fifty ended in another state."}, "notes": ["The moments are spins alone, and a site's is that within a sphere whose radius is about 0.4 of its atom's shortest bond.", "Plain r²SCAN's moments in the antiferromagnetic metals that we tested were about right where the measured ones are large, but 1 to 2 μB too high where those are about 2 μB or less. Plain r²SCAN also gives moments, small or large, to many metals that have no magnetic order.", "r²SCAN puts the magnetic metals Cr, Fe and Co too low in energy beside many of their compounds, so this crystal's energy above the hull may be too high."], "caution": "Some of these results are doubtful; see the notes after them.", "values": {"magnetic_order": "antiferromagnetic", "kind_of_order_is_decided_in_this_method": true, "net_moment_μB_per_formula_unit": 0.0, "site_moments_μB": {"Fe": [2.13, -2.13], "Co": [0.82, -0.82], "Ga": [0.04, -0.04], "N": [0.04, -0.04]}, "list_of_orders": [{"order": "the ground state's order (spins opposed in half of the Co–Fe pairs at 2.65 Å, none of the Co–Co pairs at 2.66 Å, all of the Fe–Fe pairs at 3.73 Å, none at 3.77 Å and none of the bridged Co–Co pairs at 3.77 Å)", "energy_meV_per_magnetic_atom": -3.3}, {"order": "parallel spins (1.0 μB on Co)", "energy_meV_per_magnetic_atom": 0}, {"order": "Co opposed to Fe (spins opposed in all of the Co–Fe pairs at 2.65 Å, none of the Co–Co pairs at 2.66 Å, none of the Fe–Fe pairs at 3.73 Å, none at 3.77 Å and none of the bridged Co–Co pairs at 3.77 Å)", "energy_meV_per_magnetic_atom": 16.3}, {"order": "spins opposed in half of the Co–Fe pairs at 2.65 Å, half of the Co–Co pairs at 2.66 Å, all of the Fe–Fe pairs at 3.73 Å, all at 3.77 Å and all of the bridged Co–Co pairs at 3.77 Å (0.6 μB on Co)", "energy_meV_per_magnetic_atom": 71}]}, "structure": {"cell": {"a": 3.721, "c": 3.787}, "sites": [["Fe", "1a", 0, 0, 0], ["Co", "2e", 0, 0.5, 0.5], ["Ga", "1c", 0.5, 0.5, 0], ["N", "1b", 0, 0, 0.5]], "relaxed_in": "r²SCAN", "starting_structure": "a calculated one from the Alexandria database"}, "ground_state": {"method": "r²SCAN", "program": "dft", "energy_above_hull_meV_per_atom": 269}, "notes_on_the_results": {"notes": ["By their coarse meshes of k-points, the list's energies can be several meV off.", "Spins are parallel out to 2.63 Å, and opposed in half of the Co–Fe pairs at 2.65 Å and in none of the Co–Co pairs at 3.72 Å. The spins form (001) layers 1.9 Å apart, two up and two down. The pairs that N bridges at over 140° are Co–N–Co at 3.72 Å (180°), all parallel; and Fe–N–Fe at 3.79 Å (180°), all opposed.", "This is the lowest state found from 16 collinear starts. The list's distances and energies, per Fe or Co atom, are from rougher runs with fewer k-points, on the structure relaxed from parallel spins. With the two compared states relaxed and with the full k-points, this state lies 15.5 meV per Fe or Co atom below parallel spins. The list leaves out further states, from +48 up.", "In its magnetic order, a distortion shifts atoms by up to 0.03 Å, which is averaged out in the structure that is given. Before that averaging, Fe has 2 N at 1.87 and 1.92 Å."]}}